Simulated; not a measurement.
{"formula": "BaF", "space_group": "R-3m", "property": "optical response and colour of a metal", "method": {"name": "r²SCAN", "program": "dft", "known_error": "In our tests on 21 metals, its reflectance near 633 nm missed the measured one by 4 percentage points in the median, but by 19 to 28 in copper, TiN and AuAl₂, and in an earlier test by 38 in VN."}, "notes": ["The spectrum is that of independent particles, without local fields or spin–orbit coupling. The free electrons' damping isn't calculated, but taken as 0.1 eV. The transitions between bands are smeared by 0.1 eV, and their lifetimes, which would smooth peaks and dips, are left out.", "A reflectance is a flat surface's at normal incidence, and the colour is that of its mirror reflection in daylight. They and ε are means over polarisations. The film is free-standing and has that mean ε, and the sunlight is AM1.5G. The sphere is far smaller than the wavelength, and a value for a range is a mean over photon energy.", "The lowest plasmon is taken as the first energy at which ε₁ rises through zero with an ε₂ under 2, or under 5 if that zero is sharp. The strongest peak of energy loss can lie far higher."], "values": {"unscreened_plasma_energy_of_free_electrons_eV": 1.73, "least_unscreened_plasma_energy_over_polarisations_eV": 1.65, "polarisation_of_plasmon_and_onset": "none, as they are those of the mean ε", "lowest_plasmon_eV": 3.06, "interband_onset_eV": null, "width_of_clear_window_above_plasmon_eV": 0.0, "reflectance_percent": {"450 nm": 45, "550 nm": 63, "633 nm": 55, "650 nm": 52}, "permittivity_at_633_nm": {"ε1": -4.1, "ε2": 6.6}, "interband_ε2": {"0.5 eV": 27, "0.75 eV": 17, "1 eV": 11, "1.25 eV": 9.0, "1.5 eV": 8.9, "2 eV": 6.0, "3 eV": 1.0, "5 eV": 0.61}, "plasmonic_quality_−ε1/ε2_at_633_nm": 0.62, "colour_CIELAB": {"L*": 82, "a*": -12, "b*": 16, "C*": 20}, "sunlight_absorbed_by_an_opaque_piece_percent": 52, "daylight_through_a_10_nm_film_percent": 67, "width_of_hyperbolic_range_eV": 0.0, "absorption_of_a_small_sphere_in_water_um2_per_um3": {"400 to 700 nm": 54, "700 to 1350 nm": 14}, "mean_interband_ε2_from_800_to_2500_nm": 13}, "structure": {"cell": {"a": 4.479, "c": 20.911}, "sites": [["Ba", "3a", 0, 0, 0], ["Ba", "3b", 0, 0, 0.5], ["F", "6c", 0, 0, 0.1256]], "relaxed_in": "r²SCAN", "starting_structure": "a calculated one from the Alexandria database"}, "ground_state": {"method": "r²SCAN", "program": "dft", "energy_above_hull_meV_per_atom": 90, "magnetic_order": "none"}, "notes_on_the_results": {"notes": ["The free electrons' plasma energy is 1.73 eV (1.8 across c and 1.6 along c). With the transitions between bands, the lowest plasmon lies at 3.06 eV, where the mean ε₁ rises through zero and ε₂, with the free electrons' part, is 1.1. By axis, the lowest plasmons are: 2.90 eV across c and 3.15 eV (a zero at 1.00 eV is too damped) along c.", "Up to 8 eV, the mean ε₂ of the transitions between bands has local peaks of 1.2 at 4.6 eV and 1.3 at 5.4 eV. It is already over 1 at 0.3 eV, the lowest energy that is looked at, so no onset is given. But it falls under 1 higher up. Counting only energies below 5 eV, it stays there longest from 3.83 eV, and that stretch ends at 4.38 eV. It is over 1 at the plasmon, so no clear window, in which it would stay under 1, opens there.", "At 633 nm, by axis, ε is −5.8 + 5.9i across c and −0.73 + 8.1i along c. Depending on the polarisation, it reflects 61% across c and 41% along c, a contrast of 21 points by the unrounded values.", "Between 0.5 and 5 eV, a small sphere of it in water absorbs with its most prominent peak at 2.33 eV, where its cross-section for each volume is 125 μm² per μm³ and ε is −3.1 + 1.4i for the polarisation that absorbs most. The sphere's plasmon needs ε₁ near −3.5 and a small ε₂.", "From 1.01 eV to 1.84 eV, ε₁ is negative for one polarisation and positive for another, and that is the widest of several such stretches. But to count as hyperbolic it has to be larger in size than ε₂ in both, and no such range is 0.05 eV wide. Within that stretch it comes nearest at 1.28 eV, where ε is −1.6 + 9.3i across c and 1.1 + 8.7i along c."]}, "run_times": {"this_property": ["r²SCAN single point with independent-particle optics (4 atoms, 500 k-points, 62 bands, k·p interpolation between the k-points): 33 s on 4 vCPUs (AMD EPYC)."]}}